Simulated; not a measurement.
{"formula": "MnGa2AlSe6", "space_group": "C2/c", "property": "magnetic ground state among collinear orders", "method": {"name": "r²SCAN", "program": "dft", "known_error": "On metals of V to Ni other than oxides and halides in our tests, it told rightly whether a magnet has a net moment or is an antiferromagnet in 82 of 96, made strong magnets' net moments 14% too large on average, and gave moments to 13 of 22 that have no magnetic order. Its competing phases and elements may have used any of our builds. Put on one zero, their energies agreed within 0.13 meV per atom in nine of ten, but about one magnetic run in fifty ended in another state."}, "notes": ["The moments are spins alone, and a site's is that within a sphere whose radius is about 0.4 of its atom's shortest bond.", "A label such as Se1 counts that element's sites, in the structure's order.", "The polarisation is averaged over about 0.1 eV.", "Without a U, r²SCAN can turn an insulating sulfide or selenide with moments into a metal, as r²SCAN did GaV₄S₈ in our tests, though most such metals had no gap in HSE06 either.", "r²SCAN can give a metal moments that are too large, or that the real one lacks, and can choose the wrong order."], "caution": "Some of these results are doubtful; see the notes after them.", "structure": {"cell": {"a": 12.264, "b": 11.393, "c": 6.571, "beta": 100.34}, "sites": [["Mn", "4e", 0, 0.0947, 0.25], ["Ga", "8f", 0.1826, 0.4078, 0.2943], ["Al", "4e", 0, 0.7413, 0.25], ["Se", "8f", 0.112, 0.0876, 0.624], ["Se", "8f", 0.1262, 0.235, 0.0962], ["Se", "8f", 0.1275, 0.4097, 0.6256]], "relaxed_in": "r²SCAN", "starting_structure": "a calculated one from the Alexandria database"}, "values": {"magnetic_order": "ferromagnetic", "kind_of_order_is_decided_in_this_method": true, "net_moment_μB_per_formula_unit": 4.0, "magnetisation_T": 0.21, "site_moments_μB": {"Mn": 4.0, "Se1": -0.04, "Se2": -0.06}, "spin_polarisation_at_fermi_level_percent": 100, "whole_band_gap_of_the_insulating_spin_eV": 1.19, "list_of_orders": [{"order": "parallel spins", "energy_meV_per_magnetic_atom": 0}, {"order": "spins opposed in none of the Mn–Mn pairs at 3.93 Å and half at 7.33 Å", "energy_meV_per_magnetic_atom": 19.2}, {"order": "spins opposed in half of the Mn–Mn pairs at 3.93 Å and all at 7.33 Å", "energy_meV_per_magnetic_atom": 38}, {"order": "spins opposed in none of the Mn–Mn pairs at 3.93 Å and all at 7.33 Å", "energy_meV_per_magnetic_atom": 41}, {"order": "spins opposed in all of the Mn–Mn pairs at 3.93 Å and none at 7.33 Å", "energy_meV_per_magnetic_atom": 65}]}, "ground_state": {"method": "r²SCAN", "program": "dft", "energy_above_hull_meV_per_atom": 93}, "notes_on_the_results": {"notes": ["By their coarse meshes of k-points, the list's energies can be several meV off.", "This is the lowest state found from nine collinear starts. The list's distances and energies, per Mn, are from rougher runs with fewer k-points, on the structure relaxed from parallel spins. With the two compared states relaxed and with the full k-points, the best other state lies 14.6 meV per Mn higher. The list leaves out further states, from +52 up.", "It is a half-metal, with its gap in the minority spin."]}}